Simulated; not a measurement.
{"fragment": "Rh", "formula": "Rh", "covered_by": "O*, 8 in the cell, or 7.9 a nm²", "face": "Rh(111)", "about": "Part of a network of reactions for the thermal atomic layer deposition of Rh on itself. The slab was cut from the crystal at rev-vdW-DF2's lattice (a = 3.811 Å), and is 6.6 Å thick, with its lowest 50% of atoms held. In rev-vdW-DF2's tests of this slab with Cl, CO and an adatom, a finer k-mesh than the energies' moved an energy of adsorption by up to 0.01 eV (0.6%), a wider cell (where the site was the same) by 0.04 eV (2.1%), and more held layers by 0.06 eV (3.0%), where the percentages are of those energies' mean size. The clean slab has no moment in rev-vdW-DF2, but r²SCAN+rVV10 has a magnetic state that is 3 meV an atom lower, which isn't used.", "method": "Plane-wave PAW DFT in our DFT code. rev-vdW-DF2 made the structures and vibrations, from starts that learned potentials proposed, and r²SCAN+rVV10, optB88-vdW and RPBE are single points on those structures. optB88-vdW is close kin to rev-vdW-DF2, so their agreement shows little. RPBE has no dispersion, so it binds large fragments too weakly, to the slab and to each other. A star marks what is adsorbed. Energies are electronic, with no zero-point energy unless they say so. PET-MAD ran with D3 dispersion. The slab is Rh64, with its lowest 32 atoms held, in a cell of 1.01 nm² by 22.5 Å, with a dipole correction. Its k-mesh is 2×2 shifted for structures and 3×3 shifted for energies, which are extrapolated from a Gaussian smearing of 0.2 eV. Each energy had a search for lower electronic states. rev-vdW-DF2's also tested for a magnet, and the other methods have spin only where it found one. In a bond or a structure the slab's atoms are marked (s) and the layer's (l), and z is from the slab's highest atom under the layer alone. Atoms count as bonded within 1.22 times the sum of their covalent radii plus 0.1 Å, and hollows of different stacking aren't told apart. Wavenumbers are with the slab held still, so by the reduced mass the stretch of a bond to one of its atoms is too low, by up to about half where that atom is much the lighter. The layer is held still too, so the stretch of a heavy atom's bond to one of its light atoms can be several times too low. The layer's copies are spectators, and whatever the equation names is added to them. Every structure has that same count, which stay whole on the slab but are arranged anew, and its energy is taken against the layer alone, as its own search arranged it, which needn't be the lowest way. What is added can squeeze the spectators into the rest of a small cell, which can cost more than on a wide face at this coverage. Only a metal atom that is added, bare or in a complex, may bond to spectators, and not if one of its ligands is their like. Any other bond to one counts as another species, and so as another step. Whether such a layer would form, or last at a process's temperature, isn't tested here.", "the_layer_alone_in_rev-vdW-DF2": {"copies_by_their_bonds": {"O to 3 Rh": 8}}, "known_errors": ["Against 9 binding energies of H, O and small molecules on Ru, Rh and Ir, derived from measurements, the mean absolute error was 0.33 eV (29% of the mean size) in rev-vdW-DF2, 0.49 (43%) in r²SCAN+rVV10, 0.33 (29%) in optB88-vdW and 0.29 (25%) in RPBE. In rev-vdW-DF2, all of them were too strong. RPBE's error is mostly that of NH₃ and two alkanes, which it binds too weakly or not at all. In rev-vdW-DF2, 7 differences between them of over 0.2 eV (0.61 on average) were 25% off, and 100% had the right sign. So rev-vdW-DF2 missed our pass mark (0.2 eV and 25%, with differences under 50% off and 85% right in sign). Trends between faces are barely tested. No measured case had a halogen, a precursor or a large ligand, or was on Mo or a compound.", "That check is of clean faces. Among spectators only two values were checked, water's binding among O on Ru and CO's barrier to burning among O on Rh (with 0.44 of a layer, against the measured 0.5), and the mean absolute error was 0.18 eV (20% of the mean size) in rev-vdW-DF2, 0.33 (37%) in r²SCAN+rVV10, 0.18 (21%) in optB88-vdW and 0.27 (30%) in RPBE. These are too few for a pass.", "A lower arrangement may exist. A fragment that is no step's reactant has seldom had such a start.", "Of 161 random states and tops on covered faces, a search twice as long from another seed found one lower by over 0.1 eV for 29 (18%), by 1.12 eV at most, and only a higher one for 25. It found one for 1 of the 2 that had none.", "In 14 random cases with no spin in the narrower cells, VASP's r²SCAN+rVV10 gave the saddles' heights over their two ends within 0.008 eV of this program's on average (1.0% of their mean size), and 0.04 eV at worst."], "search": "The learned potential PET-MAD relaxed 72 starts, and then 32 changes to the lowest. Another learned potential relaxed the lowest again. DFT relaxed 3 of the proposed structures.", "reaction": "Rh(solid) → Rh*", "its_energy_eV": {"covered": {"rev-vdW-DF2": 1.67, "r²SCAN+rVV10": 1.75, "optB88-vdW": 1.58, "RPBE": 1.53, "range": "0.22 eV, 13% of their mean size (0.17 eV without RPBE)", "signs": "agree"}, "clean": {"rev-vdW-DF2": 1.55, "r²SCAN+rVV10": 1.62, "optB88-vdW": 1.47, "RPBE": 1.36}}, "rise_from_the_clean_face_eV": {"rev-vdW-DF2": 0.13, "r²SCAN+rVV10": 0.13, "optB88-vdW": 0.11, "RPBE": 0.16, "range": "0.05 eV, 38% of their mean size (0.02 eV without RPBE)", "signs": "agree"}, "in_rev-vdW-DF2": {"bonded": "Rh to 3 Rh; Rh to a spectator's O (×2)", "bonded_on_the_clean_face": "Rh to 3 Rh", "bonds_to_the_slab_Å": {"Rh1–Rh(s)": [2.41, 2.62, 2.64]}, "bader_charge_e": 0.59, "work_function_eV": {"the_layer_alone": 6.42, "with_it": 5.92}, "wavenumbers_cm-1": "122 201 229", "to_the_nearest_spectators_Å": ["Rh1–O(l) 1.97", "Rh1–O(l) 1.97", "Rh1–O(l) 4.24"], "structure_Å": "Rh1 0.00 0.00 1.84; Rh(s) 1.39 1.22 -0.04; Rh(s) -0.02 -1.22 -0.24; Rh(s) -1.37 1.18 -0.05; O(l) -1.94 0.05 1.54; O(l) 1.94 0.06 1.54; O(l) -0.03 -4.19 1.19"}, "run_times": ["a search for a fragment's layers with the learned potential PET-MAD (84 atoms): 712 s on 16 vCPUs (AMD EPYC).", "anneals by molecular dynamics, and relaxations with a learned potential, and not DFT (72 atoms): 113 s on one shared H100.", "relaxations with a learned potential, and not DFT, 2 runs (72 to 73 atoms): 1 s each on one shared H100.", "rev-vdW-DF2 relaxation of a slab in our DFT code, 8 runs (72 to 73 atoms): 29 to 130 s each on 16 vCPUs (AMD EPYC, Intel Xeon).", "rev-vdW-DF2 single point on a slab in our DFT code, with a search for lower electronic states, 3 runs (72 to 73 atoms): 22 to 551 s each on 16 vCPUs (AMD EPYC, Intel Xeon).", "a search for a fragment's poses with the learned potential PET-MAD (65 atoms): 33 s on 16 vCPUs (AMD EPYC).", "a search for a fragment's poses among spectators with the learned potential PET-MAD (73 atoms): 130 s on 16 vCPUs (Intel Xeon).", "r²SCAN+rVV10 single point on a slab in our DFT code, with a search for lower electronic states, 2 runs (72 to 73 atoms): 107 to 142 s each on 16 vCPUs (AMD EPYC).", "optB88-vdW single point on a slab in our DFT code, with a search for lower electronic states, 2 runs (72 to 73 atoms): 33 to 92 s each on 16 vCPUs (AMD EPYC, Intel Xeon).", "RPBE single point on a slab in our DFT code, with a search for lower electronic states, 2 runs (72 to 73 atoms): 30 to 45 s each on 16 vCPUs (AMD EPYC, Intel Xeon).", "rev-vdW-DF2 force constants of an adsorbate by finite differences in our DFT code (73 atoms): 73 s on 16 vCPUs (AMD EPYC)."]}